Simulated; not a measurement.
{"formula": "LaRu3Si2", "space_group": "P6/mmm", "property": "optical response and colour of a metal", "method": {"name": "r²SCAN", "program": "dft", "known_error": "In our tests on 21 metals, its reflectance near 633 nm missed the measured one by 4 percentage points in the median, but by 19 to 28 in copper, TiN and AuAl₂, and in an earlier test by 38 in VN."}, "notes": ["The spectrum is that of independent particles, without local fields or spin–orbit coupling. The free electrons' damping isn't calculated, but taken as 0.1 eV. The transitions between bands are smeared by 0.1 eV, and their lifetimes, which would smooth peaks and dips, are left out.", "A reflectance is a flat surface's at normal incidence, and the colour is that of its mirror reflection in daylight. They and ε are means over polarisations. The film is free-standing and has that mean ε, and the sunlight is AM1.5G. The sphere is far smaller than the wavelength, and a value for a range is a mean over photon energy. The dip is the lowest clear local minimum from 390 to 750 nm, and its place is only rough.", "r²SCAN misplaces the f levels of La, so the transitions from or to them are unreliable.", "The lowest plasmon is taken as the first energy at which ε₁ rises through zero with an ε₂ under 2, or under 5 if that zero is sharp. The strongest peak of energy loss can lie far higher. Over 8 eV ε₁ often grazes zero, so the plasmon can be many eV wide, and another zero could have counted. Its energy hasn't been tested against measurement."], "structure": {"cell": {"a": 5.937, "c": 3.277}, "sites": [["La", "1a", 0, 0, 0], ["Ru", "3g", 0.5, 0, 0.5], ["Si", "2c", "1/3", "2/3", 0]], "relaxed_in": "r²SCAN", "starting_structure": "a calculated one from the Alexandria database"}, "values": {"unscreened_plasma_energy_of_free_electrons_eV": 2.45, "least_unscreened_plasma_energy_over_polarisations_eV": 1.92, "polarisation_of_plasmon_and_onset": "along c", "lowest_plasmon_eV": 15.88, "interband_onset_eV": null, "reflectance_percent": {"450 nm": 49, "550 nm": 46, "633 nm": 49, "650 nm": 49}, "permittivity_at_633_nm": {"ε1": 7.5, "ε2": 20}, "dip_in_reflectance": {"wavelength_nm": 520, "reflectance_percent": 45}, "interband_ε2": {"0.5 eV": 28, "0.75 eV": 45, "1 eV": 27, "1.25 eV": 13, "1.5 eV": 14, "2 eV": 19, "3 eV": 15, "5 eV": 7.9}, "colour_CIELAB": {"L*": 74, "a*": 3, "b*": -1, "C*": 4}, "sunlight_absorbed_by_an_opaque_piece_percent": 50, "daylight_through_a_10_nm_film_percent": 25, "width_of_hyperbolic_range_eV": 0.0, "absorption_of_a_small_sphere_in_water_um2_per_um3": {"400 to 700 nm": 12, "700 to 1350 nm": 5.2}, "mean_interband_ε2_from_800_to_2500_nm": 26}, "ground_state": {"method": "r²SCAN", "program": "dft", "energy_above_hull_meV_per_atom": 94, "magnetic_order": "none"}, "notes_on_the_results": {"notes": ["The free electrons' plasma energy is 2.45 eV (1.9 across c and 3.3 along c). The plasmon is given for light polarised along c, where the crystal conducts best. That polarisation's ε₁ first rises through zero at 0.49 eV, but with an ε₂ of 25 that is too damped to count as a plasmon. The lowest zero that is sharp, or has little loss, is the plasmon at 15.88 eV.", "Up to 8 eV, the mean ε₂ of the transitions between bands has local peaks of 45 at 0.8 eV, 22 at 1.8 eV and 9.3 at 6.7 eV. For light polarised along c, the ε₂ of the transitions between bands is already over 1 at 0.3 eV, the lowest energy that is looked at, so no onset is given. A clear window, in which it stays under 1 just above the plasmon, is looked for only where the plasmon lies under 5 eV.", "At 633 nm, by axis, ε is 11 + 16i across c and 1.4 + 28i along c. Depending on the polarisation, it reflects 44% across c and 58% along c, a contrast of 14 points.", "Between 0.5 and 5 eV, a small sphere of it in water absorbs with its most prominent peak at 1.20 eV, where its cross-section for each volume is 7.2 μm² per μm³ and ε is 2.3 + 15i for the polarisation that absorbs most. By 5 eV that cross-section has risen further, to 45. The sphere's plasmon needs ε₁ near −3.5 and a small ε₂.", "From 6.72 eV to 7.89 eV, ε₁ is negative for one polarisation and positive for another, and that is the widest of several such stretches. But to count as hyperbolic it has to be larger in size than ε₂ in both, and no such range is 0.05 eV wide. Within that stretch it comes nearest at 7.32 eV, where ε is 2.3 + 7.2i across c and −2.8 + 7.5i along c.", "The remaining notes are on the crystal's structure and ground state.", "The crystal's relaxation began in space group P6_3/mcm with 12 atoms in the primitive cell, and ended within 0.03 Å of the higher symmetry of space group P6/mmm."]}, "run_times": {"this_property": ["r²SCAN single point with independent-particle optics (6 atoms, 832 k-points, 92 bands, k·p interpolation between the k-points): 69 s on 4 vCPUs (Intel Xeon)."]}}